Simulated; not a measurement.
{"material": "amorphous Ge₂₇In₁₉Te₅₄", "family": "selector and phase-change alloys", "design": {"base": "Te", "second": "In", "second_percent": 19, "third": "Ge", "third_percent": 27, "fourth": null, "fourth_percent": 0}, "nominal_atomic_percent": {"Ge": 27.0, "In": 19.0, "Te": 54.0}, "method": "One cell of this glass, which learned potentials quenched from the melt and DFT then relaxed. One cell's values scatter about the glass's. The melts were cooled under a load, which was chosen to bring six trial glasses near their measured densities. So fast a quench leaves more disorder than a real glass has, and the composition may really crystallise or unmix. VASP then calculated the cells in r²SCAN+rVV10 at one k-point, without spin. A cell counts as relaxed if no force is over 0.15 eV/Å. A learned potential proposes how the ions follow a strain or a field, and directions in which it slides are pinned. That can leave one cell's modulus a fifth too high. The moduli are Voigt's averages, an upper bound. Neighbours are counted within 0.4 Å of the sum of their covalent radii but not across four-membered rings, and their means are over the atoms. The mean bond length averages each kind of bond's median. The formation energy is from the elements' crystals and molecules, whose runs had their own cutoff and k-meshes, with no correction. The electrons' responses are plain r²SCAN's. The spectrum is of independent electrons on a finer mesh, with the empty bands raised by HSE06's shift. Tauc's line is fitted where α is 100,000 to 400,000 per cm. The index is at 1550 nm, from that spectrum alone. The index leaves out the defects' absorption, below the Tauc gap or under 0.25 eV in r²SCAN. A nearly gapless cell's index can be a fifth from the others'.", "check_against_measurements": {"summary": "Against measurements on chalcogenide films and glasses, this method's mean error, and its root-mean-square error in a change, were: density 3% low and 4% (32 cases, and 1 with no value); Young's modulus 14% low and 20% (32 cases); index 7% high and 11% (18 cases); dielectric constant κ 4% high and 24% (8 cases, and 2 with no value); Tauc gap 22% low and 29% (27 cases). Over amorphous materials of all sorts, they were 1% high and 2% for 50 bond lengths, and 1% high and 13% for 53 coordination numbers. Between like materials the Tauc gap did no better than predicting no change. There were too few cases to judge dielectric constant κ. No formation energy or thermal conductivity was compared.", "properties": {"density": {"bar": "met", "least_change_taken_as_resolved": "10%"}, "Young's modulus": {"bar": "missed, with an error in a change of 20%, against a bar of 13% and 44% for predicting no change", "least_change_taken_as_resolved": "22%"}, "refractive index": {"bar": "missed, with an error in a change of 11%, against a bar of 3.5% and 22% for predicting no change", "least_change_taken_as_resolved": "13%"}, "mean bond length": {"bar": "missed, with an error in a change of 2.7% among films, against a bar of 2% and 22% for predicting no change", "least_change_taken_as_resolved": "4%"}, "mean coordination number": {"bar": "missed, with an error in a change of 13% (15% among films), against a bar of 10% and 69% for predicting no change", "least_change_taken_as_resolved": "17%"}}, "failed": {"Tauc gap, between like materials": "an error in a change of 29%, against a bar of 9% and 24% for predicting no change"}}, "atoms_in_the_cell": {"Ge": 26, "In": 18, "Te": 52}, "density_g_per_cm3": 5.624, "youngs_modulus_gpa": 27.828, "mean_coordination": 3.083, "mean_bond_length_angstrom": 2.783, "formation_energy_ev_per_atom": -0.11, "static_dielectric_constant": 31.202, "refractive_index": 4.529, "tauc_gap_ev": 0.468, "bulk_modulus_gpa": 22.56, "shear_modulus_gpa": 10.749, "electronic_dielectric_constant": 15.535, "hse06_gap_between_levels_at_gamma_ev": 0.663, "failures": [], "structure_from_the_learned_potential": {"cubic_cell_side_angstrom": 14.567, "positions_angstrom": {"Ge": [[2.308, 6.268, 0.99], [6.777, 2.659, 2.77], [1.013, 7.166, 4.71], [0.921, 5.21, 10.8], [11.398, 13.534, 10.685], [0.583, 8.398, 9.126], [8.354, 0.651, 2.849], [2.274, 4.078, 14.294], [5.203, 9.512, 3.38], [12.047, 7.641, 6.287], [14.41, 14.304, 5.036], [5.901, 0.741, 8.395], [10.141, 1.907, 8.516], [10.464, 3.298, 10.584], [3.951, 2.021, 0.094], [11.078, 5.969, 10.042], [6.681, 13.113, 2.588], [11.465, 8.137, 8.705], [10.282, 12.108, 12.584], [12.222, 12.791, 8.042], [10.016, 13.315, 0.169], [1.199, 5.77, 6.964], [3.051, 7.687, 11.561], [10.178, 5.025, 4.038], [4.252, 11.834, 6.699], [1.833, 12.942, 13.06]], "In": [[13.187, 11.304, 0.327], [1.841, 13.663, 9.333], [13.257, 5.333, 2.285], [13.669, 2.312, 5.397], [7.093, 4.882, 9.643], [7.293, 10.315, 0.325], [11.301, 2.468, 0.771], [3.81, 2.746, 10.592], [8.288, 7.814, 6.64], [14.508, 1.415, 12.259], [8.358, 12.862, 7.19], [5.814, 6.373, 1.056], [2.527, 3.482, 3.738], [8.981, 2.449, 6.136], [8.489, 8.79, 11.019], [12.356, 13.188, 3.815], [1.167, 11.143, 2.86], [4.806, 8.932, 8.436]], "Te": [[7.31, 4.394, 4.674], [14.243, 9.009, 6.106], [1.837, 13.763, 3.48], [0.171, 12.611, 7.031], [4.924, 11.561, 1.136], [1.455, 0.483, 14.523], [12.962, 5.34, 5.191], [11.6, 1.34, 12.172], [4.367, 1.499, 2.916], [3.853, 4.984, 12.346], [3.972, 13.002, 11.444], [6.173, 11.653, 8.643], [5.61, 7.807, 5.998], [12.995, 10.431, 3.017], [10.115, 8.056, 4.514], [5.154, 3.414, 8.166], [8.596, 0.925, 0.16], [9.073, 11.757, 2.08], [3.766, 5.971, 3.188], [9.288, 5.433, 7.923], [11.417, 9.933, 13.348], [8.093, 7.875, 1.294], [9.32, 9.714, 8.485], [12.448, 14.009, 0.927], [10.634, 5.402, 1.356], [2.724, 9.579, 4.549], [0.393, 7.661, 11.879], [8.038, 3.215, 11.646], [13.693, 5.407, 8.663], [14.364, 4.134, 13.309], [10.679, 11.969, 5.866], [9.014, 14.325, 9.62], [2.6, 10.339, 9.515], [1.242, 1.957, 9.808], [9.923, 6.813, 12.251], [7.754, 11.299, 12.234], [12.545, 1.107, 7.935], [12.942, 10.09, 9.504], [3.613, 14.453, 7.166], [0.141, 7.576, 1.514], [7.027, 0.431, 5.876], [1.792, 3.217, 6.435], [0.061, 2.871, 2.426], [5.439, 0.797, 11.89], [2.981, 6.356, 8.822], [1.388, 10.766, 14.502], [14.381, 12.921, 11.397], [6.574, 3.779, 0.396], [3.857, 8.071, 14.433], [10.847, 1.989, 4.013], [6.355, 11.578, 4.778], [6.1, 7.431, 10.536]]}}, "structure_relaxed_by_dft": {"cubic_cell_side_angstrom": 14.623, "positions_angstrom": {"Ge": [[2.309, 6.329, 1.024], [6.818, 2.693, 2.682], [1.064, 7.264, 4.669], [0.941, 5.319, 10.892], [11.447, 13.676, 10.702], [0.73, 8.522, 9.08], [8.313, 0.61, 2.797], [2.263, 4.143, 14.362], [5.194, 9.485, 3.208], [12.129, 7.623, 6.444], [14.492, 14.369, 5.017], [6.066, 0.772, 8.473], [10.104, 1.913, 8.537], [10.403, 3.305, 10.622], [3.933, 2.081, 0.083], [11.232, 5.941, 10.386], [6.727, 13.044, 2.611], [11.61, 8.126, 8.925], [10.357, 12.152, 12.56], [12.234, 12.89, 8.052], [10.11, 13.364, 0.11], [1.153, 5.832, 6.993], [3.225, 7.687, 11.662], [10.211, 5.147, 4.16], [4.054, 11.889, 6.851], [1.765, 13.071, 13.203]], "In": [[13.193, 11.234, 0.319], [1.795, 13.764, 9.431], [13.249, 5.39, 2.413], [13.68, 2.286, 5.439], [7.19, 4.894, 9.568], [7.368, 10.357, 0.291], [11.471, 2.488, 0.826], [3.839, 2.808, 10.498], [8.403, 7.838, 6.796], [14.487, 1.503, 12.324], [8.309, 12.815, 7.173], [5.832, 6.414, 1.193], [2.446, 3.468, 3.682], [9.02, 2.327, 6.087], [8.533, 8.827, 11.086], [12.3, 13.434, 3.795], [1.14, 11.198, 2.881], [4.739, 8.719, 8.373]], "Te": [[7.389, 4.353, 4.651], [14.258, 9.073, 6.037], [1.957, 13.756, 3.614], [0.14, 12.712, 7.055], [4.935, 11.566, 1.098], [1.389, 0.597, 0.015], [13.048, 5.323, 5.299], [11.578, 1.47, 12.274], [4.392, 1.544, 2.849], [3.87, 4.987, 12.372], [3.874, 13.111, 11.556], [6.12, 11.617, 8.609], [5.787, 7.764, 5.934], [12.998, 10.58, 3.061], [10.213, 8.036, 4.617], [5.255, 3.411, 8.073], [8.723, 0.94, 0.145], [9.165, 11.792, 2.02], [3.757, 5.975, 3.242], [9.493, 5.45, 8.001], [11.408, 9.906, 13.348], [8.097, 7.956, 1.434], [9.454, 9.783, 8.593], [12.582, 14.003, 0.8], [10.614, 5.383, 1.456], [2.732, 9.578, 4.534], [0.523, 7.819, 11.882], [7.907, 3.117, 11.604], [13.749, 5.441, 8.789], [14.425, 4.242, 13.353], [10.73, 12.027, 5.871], [9.039, 14.327, 9.613], [2.687, 10.505, 9.315], [1.224, 1.994, 9.864], [9.657, 6.694, 12.403], [7.792, 11.365, 12.265], [12.562, 1.147, 8.011], [13.153, 10.178, 9.422], [3.685, 14.572, 7.376], [0.114, 7.624, 1.611], [7.025, 0.35, 5.805], [1.738, 3.247, 6.402], [14.565, 2.872, 2.389], [5.507, 0.834, 11.723], [3.055, 6.292, 8.842], [1.355, 10.808, 14.592], [14.345, 12.998, 11.55], [6.493, 3.855, 0.328], [3.908, 8.079, 14.495], [10.935, 1.786, 4.018], [6.338, 11.449, 4.733], [6.172, 7.406, 10.524]]}}, "run_times": ["melt and quench on a learned NEP in LAMMPS, and an anneal on PET-MAD-S 1.6, 6 runs (96 to 104 atoms): 1,259 to 1,650 s each on 4 vCPUs (AMD EPYC).", "r²SCAN+rVV10 relaxation in VASP, 6 runs (96 to 104 atoms): 825 to 2,015 s each on 16 vCPUs (AMD EPYC, Intel Xeon).", "r²SCAN response to a field in VASP, 3 runs (96 to 104 atoms): 1,168 to 2,622 s each on 16 vCPUs (AMD EPYC, Intel Xeon).", "r²SCAN+rVV10 force constants in VASP, 3 runs (96 to 104 atoms): 840 to 926 s each on 16 vCPUs (AMD EPYC).", "r²SCAN+rVV10 elastic constants in VASP, 6 runs (96 to 104 atoms): 775 to 2,302 s each on 16 vCPUs (AMD EPYC, Intel Xeon).", "HSE06 levels in VASP, 4 runs (96 to 104 atoms): 204 to 273 s each on 16 vCPUs (AMD EPYC, Intel Xeon).", "r²SCAN optical spectrum in VASP, 4 runs (96 to 104 atoms): 396 to 1,049 s each on 16 vCPUs (AMD EPYC, Intel Xeon).", "r²SCAN response to a field in VASP, with no result: 136 s on 16 vCPUs (AMD EPYC)."]}